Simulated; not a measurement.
{"step": "Rh(acac)(CO)2* → Rh(acac)(CO)* + CO*", "covered_by": "H*, 20 in the cell, or 11.2 a nm²", "abbreviations": {"acac": "acetylacetonate, C5H7O2"}, "face": "Rh(211)", "about": "Part of a network of reactions for the thermal atomic layer deposition of Rh on itself. The slab was cut from the crystal at rev-vdW-DF2's lattice (a = 3.811 Å), and is 8.4 Å thick, with its lowest 50% of atoms held. It has (111) terraces three atoms wide, between (100) steps. In rev-vdW-DF2's tests of this slab with Cl, CO and an adatom, a finer k-mesh than the energies' moved an energy of adsorption by up to 0.02 eV (1.3%), a wider cell (where the site was the same) by 0.006 eV (0.4%), and more held layers by 0.03 eV (1.7%), where the percentages are of those energies' mean size. The clean slab has no moment in rev-vdW-DF2, but r²SCAN+rVV10 has a magnetic state that is 2 meV an atom lower, which isn't used.", "method": "Plane-wave PAW DFT in our DFT code. rev-vdW-DF2 made the structures and vibrations, from starts that learned potentials proposed, and r²SCAN+rVV10, optB88-vdW and RPBE are single points on those structures. optB88-vdW is close kin to rev-vdW-DF2, so their agreement shows little. RPBE has no dispersion, so it binds large fragments too weakly, to the slab and to each other. A star marks what is adsorbed. Energies are electronic, with no zero-point energy unless they say so. PET-MAD ran with D3 dispersion. The slab is Rh120, with its lowest 60 atoms held, in a cell of 1.78 nm² by 25 Å, with a dipole correction. Its k-mesh is 2×2 shifted for structures and 2×2 shifted for energies, which are extrapolated from a Gaussian smearing of 0.2 eV. Each energy had a search for lower electronic states. rev-vdW-DF2's also tested for a magnet, and the other methods have spin only where it found one. In a bond or a structure the slab's atoms are marked (s) and the layer's (l), and z is from the slab's highest atom under the layer alone. Atoms count as bonded within 1.22 times the sum of their covalent radii plus 0.1 Å, and hollows of different stacking aren't told apart. Wavenumbers are with the slab held still, so by the reduced mass the stretch of a bond to one of its atoms is too low, by up to about half where that atom is much the lighter. The layer is held still too, so the stretch of a heavy atom's bond to one of its light atoms can be several times too low. The layer's copies are spectators, and whatever the equation names is added to them. Every structure has that same count, which stay whole on the slab but are arranged anew, and its energy is taken against the layer alone, as its own search arranged it, which needn't be the lowest way. What is added can squeeze the spectators into the rest of a small cell, which can cost more than on a wide face at this coverage. Only a metal atom that is added, bare or in a complex, may bond to spectators, and not if one of its ligands is their like. Any other bond to one counts as another species, and so as another step. Whether such a layer would form, or last at a process's temperature, isn't tested here. Each reactant and product is at its lowest found, in a cell of its own with the whole layer. But Rh(acac)(CO)2* was sought by landing the free molecule, so a lower form may lie behind a barrier. A path may pass through such a form, and the values still count from the given one.", "the_layer_alone_in_rev-vdW-DF2": {"copies_by_their_bonds": {"H to 2 Rh": 10, "H to 3 Rh": 10}}, "search": "The learned potential PET-MAD began 18 scans and 40 guesses with the bonds half made, tried tops in 64 further arrangements of the spectators, and refined the lowest. DFT tried 3 of its lowest paths, and a lower one may exist. Moves between sites, of the spectators too, are taken to be faster than the step.", "known_errors": ["Against 15 barriers of small molecules on Ru, Rh, Ir and NiAl, derived from measurements (three are those of functionals that match molecular beams, one of them RPBE), the mean absolute error was 0.41 eV (46% of the mean size) in rev-vdW-DF2, 0.50 (55%) in r²SCAN+rVV10, 0.35 (39%) in optB88-vdW and 0.16 (18%) in RPBE. On average rev-vdW-DF2 put the 7 from the gas 0.56 eV (77%) too low, the 5 splittings on the surface 0.29 eV (31%) too low and the 3 recombinations 0.28 eV (22%) too high. In rev-vdW-DF2, 29 differences between them of over 0.2 eV (0.87 on average) were 58% off, and 86% had the right sign. So rev-vdW-DF2 missed our pass mark (0.2 eV and 25%, with differences under 50% off and 85% right in sign). RPBE met it. Trends between faces are barely tested. No measured case had a halogen, a precursor or a large ligand, or was on Mo or a silicide.", "In all 26 whole reactions that were checked against tabulated enthalpies (of metal halides, carbonyls and RuO₄), all four methods put the way from the gaseous precursor to the film too far uphill, by a mean 1.6 to 1.9 eV a molecule (47% to 57% of the mean size). Their spread doesn't show this error, and how it's shared among the steps is unknown.", "That check is of clean faces. Among spectators only two values were checked, water's binding among O on Ru and CO's barrier to burning among O on Rh (with 0.44 of a layer, against the measured 0.5), and the mean absolute error was 0.18 eV (20% of the mean size) in rev-vdW-DF2, 0.33 (37%) in r²SCAN+rVV10, 0.18 (21%) in optB88-vdW and 0.27 (30%) in RPBE. These are too few for a pass.", "A lower arrangement may exist. A fragment that is no step's reactant has seldom had such a start.", "Of 161 random states and tops on covered faces, a search twice as long from another seed found one lower by over 0.1 eV for 29 (18%), by 1.12 eV at most, and only a higher one for 25. It found one for 1 of the 2 that had none.", "In 14 random cases with no spin in the narrower cells, VASP's r²SCAN+rVV10 gave the saddles' heights over their two ends within 0.008 eV of this program's on average (1.0% of their mean size), and 0.04 eV at worst."], "outcome": "The top is a saddle that was converged on DFT's forces, with a negative curvature along its mode. DFT relaxations from its two sides gave the structures before and after it. Those could stop at 0.05 eV/Å, so either may be a shelf and no true minimum.", "top_above_the_reactants_eV": {"covered": {"rev-vdW-DF2": 0.13, "r²SCAN+rVV10": 0.11, "optB88-vdW": 0.12, "RPBE": 0.12, "range": "0.02 eV, 17% of their mean size (0.02 eV without RPBE)"}, "clean": {"rev-vdW-DF2": 0.12, "r²SCAN+rVV10": 0.13, "optB88-vdW": 0.11, "RPBE": 0.07}}, "top_above_the_free_molecule_eV": {"covered": {"rev-vdW-DF2": -2.89, "r²SCAN+rVV10": -3.64, "optB88-vdW": -2.74, "RPBE": -0.23, "range": "3.41 eV, 144% of their mean size (0.90 eV without RPBE)", "signs": "agree"}, "clean": {"rev-vdW-DF2": -4.0, "r²SCAN+rVV10": -4.64, "optB88-vdW": -3.97, "RPBE": -1.61}}, "rise_of_the_top_from_the_clean_face_eV": {"rev-vdW-DF2": 1.11, "r²SCAN+rVV10": 1.0, "optB88-vdW": 1.23, "RPBE": 1.38, "range": "0.38 eV, 32% of their mean size (0.23 eV without RPBE)", "signs": "agree"}, "entrance": "PET-MAD pressed the molecule through the layer onto the slab and lifted it off in several ways, and DFT relaxed only the highest point of the lowest one or two, with the height of its centre held and springs that keep its bonds from stretching far, which can raise it. A point whose layer then moved by over 0.8 Å is passed over, so the easiest way in may be lower. It lay 3.1 Å from the slab, and at -0.66 eV against the free molecule in rev-vdW-DF2. So no clear barrier over the gas was seen, but the potential may hide one further in.", "rates": {"about": "By transition-state theory, at kT/h over the highest in free energy of the top and the two sides, with no tunnelling, diffusion or count of equivalent paths. Where two fragments meet, a constant is per site, and is to be multiplied by both coverages. The adsorbate's atoms vibrate harmonically on a rigid slab, with imaginary modes and those under 50 cm⁻¹ raised to that, which understates the entropy of what is loosely bound. They leave out the layer's own vibrations and the entropy of its arrangements. The products apart have no energy here, so no rise to them is counted.", "°C": [200, 300, 400], "forward": {"rev-vdW-DF2_zero_point_change_to_the_top_eV": -0.02, "rev-vdW-DF2_prefactor_over_the_top_at_300_°C_per_s": "6.9e+12", "log10_rate_constant_per_s": {"rev-vdW-DF2": [11.6, 11.9, 12.0], "r²SCAN+rVV10": [11.8, 12.0, 12.1], "optB88-vdW": [11.7, 11.9, 12.1], "RPBE": [11.8, 12.0, 12.1], "range": [0.2, 0.1, 0.1], "range_without_RPBE": [0.2, 0.1, 0.1]}}, "from_the_gas": {"about": "Of an ideal gas that is trapped at every collision, and then either leaves or takes this step, on 15 sites a nm². It assumes a free way to where the path begins, which may be a ready hole in the layer, so the real chance may be orders of magnitude lower.", "collisions_per_site_and_s_at_10_Pa": [5000.0, 4600.0, 4200.0], "log10_chance_per_collision_if_the_way_in_is_free": {"rev-vdW-DF2": [0.0, 0.0, 0.0], "r²SCAN+rVV10": [0.0, 0.0, 0.0], "optB88-vdW": [0.0, 0.0, 0.0], "RPBE": [-3.2, -3.6, -3.9], "range": [3.2, 3.6, 3.9], "range_without_RPBE": [0.0, 0.0, 0.0]}}}, "in_rev-vdW-DF2": {"apart": {"Rh(acac)(CO)2*": "Rh to 5 Rh; C to 1 Rh (×4); O to 1 Rh"}, "along_the_path": {"before": {"eV_against_the_top_on_the_structures_mesh": -0.12, "parting_Rh1–C16_Å": 2.02, "bonded": "Rh to 5 Rh; C to 1 Rh (×4); O to 1 Rh"}, "top": {"eV_against_the_top_on_the_structures_mesh": 0.0, "parting_Rh1–C16_Å": 2.46, "bonded": "Rh to 5 Rh; C to 1 Rh (×4); O to 1 Rh"}, "after": {"eV_against_the_top_on_the_structures_mesh": -0.33, "parting_Rh1–C16_Å": 3.19, "bonded": "Rh to 5 Rh; C to 1 Rh (×3); O to 1 Rh; C to 2 Rh"}}, "at_the_top": {"bonds_to_the_slab_Å": {"Rh1–Rh(s)": [2.69, 2.69, 2.71, 2.71, 2.74], "C8–Rh(s)": [2.21], "C10–Rh(s)": [2.49], "O15–Rh(s)": [2.01], "C16–Rh(s)": [1.87], "C18–Rh(s)": [1.98]}, "own_bonds_Å": {"C2–C6": 1.5, "Rh1–O7": 2.12, "C6–O7": 1.27, "C6–C8": 1.45, "C8–C10": 1.44, "C10–C11": 1.51, "C10–O15": 1.31, "Rh1–C16": 2.46, "C16–O17": 1.17, "Rh1–C18": 2.0, "C18–O19": 1.18}, "bader_charge_e": -0.52, "bader_charges_e": {"Rh1": 0.35, "C2": 0.0, "C6": 0.82, "O7": -1.09, "C8": -0.1, "C10": 0.67, "C11": 0.02, "O15": -1.02, "C16": 0.88, "O17": -1.08, "C18": 0.83, "O19": -1.08}, "work_function_eV": {"the_layer_alone": 5.7, "with_it": 5.24}, "wavenumbers_cm-1": "161i 40 46 63 70 79 96 107 111 128 134 165 179 188 196 209 251 293 331 336 361 370 375 401 405 407 484 516 580 611 852 882 895 967 986 992 998 1164 1191 1316 1332 1346 1392 1408 1413 1422 1428 1469 1803 1905 2936 2939 3000 3004 3043 3048 3074", "to_the_nearest_spectators_Å": ["H13–H(l) 2.39", "H4–H(l) 2.58", "C8–H(l) 2.67"], "structure_Å": "Rh1 0.00 0.00 0.86; C2 2.26 -2.14 2.75; H3 3.11 -2.81 2.88; H4 1.55 -2.59 2.03; H5 1.71 -2.03 3.70; C6 2.67 -0.77 2.29; O7 1.78 0.09 2.01; C8 4.09 -0.46 2.25; H9 4.72 -1.23 2.70; C10 4.70 0.84 2.16; C11 6.13 1.00 2.61; H12 6.12 1.31 3.67; H13 6.63 1.79 2.03; H14 6.70 0.07 2.52; O15 4.01 1.94 1.99; C16 -1.68 1.63 1.63; O17 -1.36 2.13 2.63; C18 -1.01 -1.46 1.80; O19 -1.03 -1.88 2.90; Rh(s) -0.32 1.26 -1.51; Rh(s) 0.24 -1.36 -1.47; Rh(s) 2.09 0.38 -0.78; Rh(s) -2.41 0.89 0.07; Rh(s) -1.90 -1.81 0.06; Rh(s) 4.52 -0.51 0.09; Rh(s) 3.94 2.11 -0.01; H(l) 6.81 1.33 -0.30; H(l) 0.13 -3.70 0.19; H(l) 5.77 -1.64 0.56"}}, "doubts": ["Some of these results are doubtful; see the notes after them."], "notes_on_the_results": {"doubts": ["In rev-vdW-DF2 1 of 4 starts of Rh(acac)(CO)2* on the clean face didn't stay as they were. The lowest of those became Rh(CO)2* + acac*, 0.12 eV above the given state, which may be short-lived."]}, "run_times": ["a search for a fragment's layers with the learned potential PET-MAD (162 atoms): 3,652 s on 16 vCPUs (AMD EPYC).", "anneals by molecular dynamics, and relaxations with a learned potential, and not DFT (140 atoms): 106 s on one shared H100.", "relaxations with a learned potential, and not DFT (140 atoms): 1 s on one shared H100.", "rev-vdW-DF2 relaxation of a slab in our DFT code, 4 runs (140 atoms): 114 to 231 s each on 16 vCPUs (AMD EPYC).", "rev-vdW-DF2 single point on a slab in our DFT code, with a search for lower electronic states, 4 runs (140 to 159 atoms): 67 to 1,032 s each on 16 vCPUs (AMD EPYC, Intel Xeon).", "a search for a fragment's poses with the learned potential PET-MAD (139 atoms): 3,002 s on 16 vCPUs (Intel Xeon).", "a search for a step's saddles with the learned potential PET-MAD, 2 runs (139 to 159 atoms): 1,071 to 3,125 s each on 16 vCPUs (AMD EPYC, Intel Xeon).", "a search for a fragment's poses among spectators with the learned potential PET-MAD (159 atoms): 2,738 s on 16 vCPUs (Intel Xeon).", "rev-vdW-DF2 search for a saddle and its ends in our DFT code, with the learned potential PET-MAD choosing the steps (159 atoms): 6,356 s on 16 vCPUs (Intel Xeon).", "r²SCAN+rVV10 single point on a slab in our DFT code, with a search for lower electronic states, 2 runs (140 to 159 atoms): 243 to 437 s each on 16 vCPUs (AMD EPYC, Intel Xeon).", "optB88-vdW single point on a slab in our DFT code, with a search for lower electronic states, 2 runs (140 to 159 atoms): 122 to 211 s each on 16 vCPUs (Intel Xeon).", "RPBE single point on a slab in our DFT code, with a search for lower electronic states, 2 runs (140 to 159 atoms): 100 to 112 s each on 16 vCPUs (AMD EPYC, Intel Xeon).", "rev-vdW-DF2 force constants of an adsorbate by finite differences in our DFT code, 4 runs (159 atoms): 1,461 to 4,291 s each on 16 vCPUs (AMD EPYC, Intel Xeon)."]}